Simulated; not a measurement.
{"formula": "BaGe4O9", "space_group": "P321", "property": "point defect", "of": {"defect": "interstitial H"}, "method": {"name": "DD-RSH-CAM supercell at one k-point, with the atoms held where r²SCAN left them after a search in PBEsol, and corrected for its size", "program": "VASP 6.6.1, with our DFT code for the band gap and the permittivities, and pydefect 0.10.1 for the correction", "known_error": "Hydrogen's levels were 0.13 eV from measured ones on average in eight semiconductors, though in wide gaps it came out deep where a shallow state is also seen."}, "notes": ["Charges from +1 to −1 were calculated, in a supercell of 84 atoms whose images lie 9.5 Å apart. There, at one mean-value k-point, away from Γ, VASP relaxed eleven defect structures with PBEsol, and then, with r²SCAN, the best at each charge that the defect held. A relaxation stops, often at its first step in the second functional, once it is predicted to gain under 4 meV more in the first or 8 meV in the second, and that gain is counted. One that runs out of steps may have up to 50 meV left. The size correction (after Kumagai and Oba) uses a static permittivity of 9.8 to 12.0 by axis.", "VASP then ran DD-RSH-CAM on four of the defect's structures and on the perfect cell, with the atoms held. Those are the states that were stable in r²SCAN or might become so, and the hybrid hasn't tested any other charge. The valence-band top is the perfect cell's highest level, moved by r²SCAN's step from its k-point to the true top, and the gap of 7.3 eV is DD-RSH-CAM's by our DFT code. DD-RSH-CAM's share of exact exchange falls from 100% at short range to 31% at long range, which is the inverse of the crystal's electronic permittivity, and is half way between at 0.3 Å.", "Only its likeliest places were calculated, so a lower one may have been missed. Only the nearest neighbours are listed, so longer bonds may be left out.", "In our tests on nine oxides of Zn, Cd or main-group metals, DD-RSH-CAM's gap was always wider than the measured one, by 0.7 eV on average. So this gap may be too wide, and levels may lie nearer one edge or both than is given.", "The remaining notes are on the crystal's structure and ground state.", "The gap in r²SCAN is typically 20 to 30% too narrow, by our tests."], "caution": "Some of these results are doubtful; see the notes after them.", "values": {"host_band_gap_eV": 7.28, "stable_charges": [1, -1], "transition_levels": [{"charges": "+1/-1", "above_valence_band_eV": 5.98, "below_conduction_band_eV": 1.3}]}, "structure": {"cell": {"a": 11.649, "c": 4.755}, "sites": [["Ba", "3e", 0.332, 0, 0], ["Ge", "1a", 0, 0, 0], ["Ge", "2d", "1/3", "2/3", 0.1011], ["Ge", "3f", 0.821, 0, 0.5], ["Ge", "6g", 0.1498, 0.6625, 0.5916], ["O", "3f", 0.5179, 0, 0.5], ["O", "6g", 0.0636, 0.1519, 0.2352], ["O", "6g", 0.1115, 0.7868, 0.6916], ["O", "6g", 0.182, 0.5885, 0.8753], ["O", "6g", 0.2501, 0.5137, 0.3256]], "relaxed_in": "r²SCAN", "starting_structure": "a calculated one from the Materials Project"}, "ground_state": {"method": "r²SCAN", "program": "our DFT code", "energy_above_hull_meV_per_atom": 0, "magnetic_order": "none"}, "notes_on_the_results": {"notes": ["As the Fermi level rises through the gap, the defect's charge goes from +1 to −1. (+1/−1) lies 5.98 eV above the valence-band top and 1.30 eV below the conduction-band bottom. It takes more than one electron at once (negative U), and there the charge 0 lies 0.58 eV higher.", "Counting from the valence-band top, the study from r²SCAN's energies, in HSE06's gap of 5.2 eV, has (+1/−1) at 4.34 eV. That puts (+1/−1) 0.86 eV below HSE06's conduction-band bottom.", "At a charge of +1, it has 1 O at 1.00 Å. At a charge of −1, it has 1 Ge at 1.60 Å.", "At a charge of −1, DD-RSH-CAM leaves a force of 0.7 eV/Å, net of any in the perfect cell, on an atom, so that state might gain up to some tenths of an eV by relaxing.", "The remaining notes are on the crystal's structure and ground state.", "The crystal's relaxation began in space group P3 with 42 atoms in the primitive cell, and ended within 0.03 Å of the higher symmetry of space group P321."]}, "run_times": {"this_property": ["Our DFT code, r²SCAN DFPT permittivity and Born charges with their ground state (42 atoms, 20 k-points, further k-points of its own for the field's response): 2.8 min on 16 vCPUs (AMD EPYC).", "Our DFT code, RPA@r²SCAN dielectric matrix at one q-point with its ground state (42 atoms, 2 k-points, 2,331 empty bands, 100 eV screening cutoff): 2.6 min on 16 vCPUs (AMD EPYC).", "Our DFT code, DD-RSH-CAM single point (42 atoms, 16 k-points): 4.3 min on 16 vCPUs (AMD EPYC).", "Our DFT code, DD-RSH-CAM's screened stand-in single point with band energies (42 atoms, 16 k-points, bands at 2 k-points): 5.4 min on 16 vCPUs (AMD EPYC).", "Our DFT code, r²SCAN single point (42 atoms, 20 k-points): 30 s on 4 vCPUs (AMD EPYC).", "Our DFT code, r²SCAN single point (42 atoms, 81 k-points): 27 s on 16 vCPUs (AMD EPYC).", "Our DFT code, HSE06 single point with band energies (42 atoms, 16 k-points, bands at 2 k-points): 5.9 min on 16 vCPUs (AMD EPYC).", "Our DFT code, r²SCAN single point with band energies (42 atoms, 45 k-points, bands at 4 k-points): 21 s on 16 vCPUs (AMD EPYC).", "Our DFT code, r²SCAN DFPT Γ-point phonons, permittivity and Born charges with their ground state (42 atoms, 20 k-points, further k-points of its own for the field's response): 5.1 min on 16 vCPUs (AMD EPYC).", "pydefect, finite-size charge corrections, 19 runs: 2 to 3 s each on 4 vCPUs (AMD EPYC), summing to 44 s.", "Its runs, timed or not, include those on the perfect crystal, and the semilocal search for the defect's structures."]}}